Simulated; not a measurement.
{"formula": "Ti4PdBi", "space_group": "C2/m", "property": "magnetic ground state among collinear orders", "method": {"name": "r²SCAN", "program": "dft", "known_error": "On metals with no moment on V to Ni or in an f shell in our tests, it told rightly whether a magnet has a net moment or is an antiferromagnet in 4 of 7, gave moments to 7 of 18 that have no magnetic order, and made weak magnets' moments several times too large. Its competing phases and elements may have used any of our builds. Put on one zero, their energies agreed within 0.13 meV per atom in nine of ten, but about one magnetic run in fifty ended in another state."}, "notes": ["The moments are spins alone, and a site's is that within a sphere whose radius is about 0.4 of its atom's shortest bond.", "A label such as Ti1 counts that element's sites, in the structure's order.", "The values with spin–orbit coupling rest on a further run, with no atom moved and the spins started along c. All the others leave it out.", "The polarisation is averaged over about 0.1 eV."], "caution": "Some of these results are doubtful; see the notes after them.", "values": {"magnetic_order": "ferromagnetic", "kind_of_order_is_decided_in_this_method": false, "net_moment_μB_per_formula_unit": 0.64, "magnetisation_T": 0.07, "site_moments_μB": {"Ti1": 0.16, "Ti2": 0.09}, "spin_polarisation_at_fermi_level_percent": 17, "with_spin_orbit": {"sizes_of_spin_moments_μB": {"Ti": 0.12}, "net_spin_moment_μB_per_formula_unit": 0.62}, "without_it_on_the_same_k_points": {"sizes_of_spin_moments_μB": {"Ti": 0.12}, "net_spin_moment_μB_per_formula_unit": 0.61}, "list_of_orders": [{"order": "parallel spins (0.1 μB on Ti)", "energy_meV_per_magnetic_atom": 0}, {"order": "no moments", "energy_meV_per_magnetic_atom": 2.7}]}, "structure": {"cell": {"a": 9.989, "b": 3.39, "c": 6.635, "beta": 108.78}, "sites": [["Ti", "4i", 0.3271, 0, 0.6832], ["Ti", "4i", 0.338, 0, 0.1458], ["Pd", "2a", 0, 0, 0], ["Bi", "2c", 0, 0, 0.5]], "relaxed_in": "r²SCAN", "starting_structure": "a calculated one from the Alexandria database"}, "ground_state": {"method": "r²SCAN", "program": "dft", "energy_above_hull_meV_per_atom": 98}, "notes_on_the_results": {"notes": ["By their coarse meshes of k-points, the list's energies can be several meV off.", "The magnetic order is undecided, since the lowest states are too close to rank with confidence. One of them has no moments, and the values are for another. DFT often gives a metal weak moments that the real one lacks, so this one's may not be real.", "No state is clearly lower than this one, of those found from ten collinear starts. The list's distances and energies, per Ti, are from rougher runs with fewer k-points, on the structure relaxed from parallel spins. With the two compared states relaxed and with the full k-points, the best other state lies 1.9 meV per Ti higher. One rougher run, whose opposed spins are slight within the atomic spheres, ended 0.5 meV per Ti above parallel spins, and isn't counted among the other states."]}}